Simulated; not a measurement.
{"formula": "Li3CmAs2", "space_group": "P-3m1", "property": "electric field gradients and quadrupole couplings", "method": {"name": "r²SCAN", "program": "dft", "known_error": "In our tests on 74 crystals, none a known magnet or with a U, 83 quadrupole couplings lay typically 10% from the measured ones, but small ones can be far off, and in four salts with nearly degenerate d orbitals Fe's Mössbauer splittings were mostly 1.6 to 3 times too large."}, "notes": ["The gradients are for atoms at rest. Vzz is the tensor's principal value of largest size. A coupling is the size of eQVzz/h, for the isotope's tabulated quadrupole moment Q (Stone, IAEA, INDC(NDS)-0833, 2021). A site's number counts its element's sites in the structure's order.", "Spin–orbit coupling is left out, which can move the gradients at and beside Cm. In our tests it moved some heavy elements' by next to nothing, and Bi's in Bi₂Se₃ by over half.", "The gradients are those of the magnetic state, whose order, uneven filling of the orbitals or slight distortion can give a site a gradient or an asymmetry that the structure's symmetry forbids. Where it makes a site's atoms differ, the largest is given. An NQR line leaves out the hyperfine field of that order, which would split it.", "The remaining notes are on the crystal's structure and ground state.", "Nearly all the compounds of Cm from which the hull is built are copies of like elements' compounds, so a missing competing phase is likelier than usual.", "r²SCAN can choose the wrong magnetic order in a metal."], "caution": "Some of these results are doubtful; see the notes after them.", "values": {"sites": {"Li1": {"Vzz_1e21_V_per_m2": -0.03}, "Li2": {"Vzz_1e21_V_per_m2": 0.02}, "Cm": {"Vzz_1e21_V_per_m2": null}, "As": {"Vzz_1e21_V_per_m2": 1.07, "asymmetry": 0.0, "Vzz_axis": "along c (towards a neighbouring Li)", "isotope": "75As", "quadrupole_coupling_size_MHz": 8.07, "highest_NQR_line_MHz": 4.03}}}, "structure": {"cell": {"a": 4.264, "c": 6.875}, "sites": [["Li", "1a", 0, 0, 0], ["Li", "2d", "1/3", "2/3", 0.1441], ["Cm", "1b", 0, 0, 0.5], ["As", "2d", "1/3", "2/3", 0.7544]], "relaxed_in": "r²SCAN", "starting_structure": "a guess, made by putting other elements into another crystal's structure, with its cell estimated from like compounds, by learned potentials and a fit to DFT's volumes"}, "ground_state": {"method": "r²SCAN", "program": "dft", "energy_above_hull_meV_per_atom": 0, "magnetic_order": "ferromagnetic", "kind_of_order_is_decided_in_this_method": false}, "notes_on_the_results": {"notes": ["In 10²¹ V/m², Vzz comes out as −4.24 (asymmetry 0.00) at Cm. That isn't given as a value, since the f shell may be partly filled, and this calculation can't be relied on for which of its orbitals are filled.", "By Löwdin's projections, As's p orbital along the axis of Vzz holds 1.48 electrons, and the two across it 1.48 each on average. These counts move charge from anions to cations, so they compare only between sites with like neighbours, and to about 0.03 electron. In our tests an imbalance of under 0.2 electron followed the gradient poorly.", "At Li1 and Li2, a coarser mesh of k-points may change the gradient by up to a quarter, or by 0.04 × 10²¹ V/m² where it is small.", "At Li1 the asymmetry comes out as 0.00, and 7Li's coupling and highest NQR line as 0.03 and 0.015 MHz. Only Vzz is given as a value, and it shows only that the gradient is near zero, since in a metal so small a one may be mostly the k-mesh's noise.", "At Li2 the asymmetry comes out as 0.00, and 7Li's coupling and highest NQR line as 0.022 and 0.011 MHz. Only Vzz is given as a value, and it shows only that the gradient is near zero, since in a metal so small a one may be mostly the k-mesh's noise.", "The remaining notes are on the crystal's structure and ground state.", "The magnetic order is undecided, since the lowest states are too close to rank with confidence.", "The gap depends on the order: in r²SCAN and on the same k-points, another state, with opposed spins and no net moment, has a gap of 0.49 eV.", "The ground state's bands, in r²SCAN, touch or overlap only slightly, and that functional can close a real gap."]}, "run_times": {"this_property": ["r²SCAN single point with electric field gradients, 2 runs (6 atoms, spin-polarised): 37 s (2,250 k-points) and 58 s (4,356 k-points) on 16 vCPUs (Intel Xeon).", "r²SCAN single point (6 atoms, 1,152 k-points, spin-polarised): 1.7 min on 4 vCPUs (Intel Xeon).", "Together these used 32 vCPU-minutes."]}}